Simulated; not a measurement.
{"formula": "YRh4Bi", "space_group": "F-43m", "property": "plasma frequency and Fermi velocity", "method": {"name": "r²SCAN", "program": "The DFT code and BoltzTraP2 26.3.1", "known_error": "In our tests on 28 metals, its plasma frequencies missed the measured ones by 13% in the median and were mostly too high, most of all in the magnets Fe and FeSn, at 1.7 and 2.6 times the measured."}, "notes": ["BoltzTraP2 interpolated the bands from 73 irreducible k-points. The sums over the Fermi surface are at 300 K, without spin–orbit coupling. The plasma frequency is Drude's, unscreened. All electrons are taken to have one mean free path λ, which isn't calculated. Correlations that make electrons heavier are left out."], "values": {"plasma_frequency_eV": 3.68, "rms_fermi_velocity_1e5_m_per_s": 4.38, "resistivity_times_mean_free_path_1e-16_ohm_m2": 16.4}, "structure": {"cell": {"a": 7.498}, "sites": [["Y", "4a", 0, 0, 0], ["Rh", "16e", 0.6243, 0.6243, 0.6243], ["Bi", "4c", 0.25, 0.25, 0.25]], "relaxed_in": "r²SCAN", "starting_structure": "a calculated one from the Alexandria database"}, "ground_state": {"method": "r²SCAN", "program": "dft", "energy_above_hull_meV_per_atom": 76, "magnetic_order": "none"}, "notes_on_the_results": {"notes": ["On their own k-mesh, these sums have 0.47 states per eV and atom at the Fermi level."]}, "run_times": {"this_property": ["r²SCAN single point with band energies, 3 runs (6 atoms, 432 k-points): from 8 s (bands at 35 k-points) to 31 s (bands at 320 k-points) on 4 vCPUs (AMD EPYC), summing to 50 s.", "BoltzTraP2, band interpolation and Boltzmann transport, 2 runs (6 atoms, 5 bands): 3 s (35 irreducible k-points) and 3 s (73 irreducible k-points) on 4 vCPUs (AMD EPYC).", "Together these used 3.7 vCPU-minutes."]}}